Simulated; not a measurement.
{"formula": "MgZnIn2F6", "space_group": "Fm-3m", "property": "spin–orbit splittings at the band edges", "method": {"name": "r²SCAN with spin–orbit coupling", "program": "dft", "known_error": "In our tests on 11 semiconductors with no atom heavier than tellurium, r²SCAN's split-off energies were typically 5% under the measured ones (in Carrier and Wei, arXiv:cond-mat/0403409), while its gaps are usually too narrow, and its spin splittings have had only one test against measurement (Sakano et al., arXiv:1205.3005)."}, "notes": ["The bands, and so the gap, were made self-consistent with spin–orbit coupling, with no atom moved.", "The crystal has an inversion, which with time reversal keeps every level twofold, so no band's spins are split.", "The remaining notes are on the crystal's structure and ground state.", "The gap of a halide in r²SCAN is typically 25 to 35% too narrow, by our tests."], "values": {"r²SCAN_gap_without_the_coupling_eV": 3.03, "r²SCAN_gap_with_the_coupling_eV": 3.01, "valence_top_at": "X", "conduction_bottom_at": "X", "valence_spin_splitting_meV": 0, "valence_spin_splitting_coefficient_α_eV_Å": 0, "conduction_spin_splitting_meV": 0, "conduction_spin_splitting_coefficient_α_eV_Å": 0}, "structure": {"cell": {"a": 8.188}, "sites": [["Mg", "4a", 0, 0, 0], ["Zn", "4b", 0.5, 0.5, 0.5], ["In", "8c", 0.25, 0.25, 0.25], ["F", "24e", 0.2475, 0, 0]], "relaxed_in": "r²SCAN", "starting_structure": "a calculated one from the Alexandria database"}, "ground_state": {"method": "r²SCAN", "program": "dft", "energy_above_hull_meV_per_atom": 83, "magnetic_order": "none"}, "notes_on_the_results": {"notes": ["Without the coupling, neither edge is a threefold level that lies clear of the other bands, so no split-off energy is given."]}, "run_times": {"this_property": ["r²SCAN+SOC single point with band energies (10 atoms, 4×4×4 k-mesh, with a search for the band edges over many further k-points): 6 s on 16 vCPUs (AMD EPYC)."]}}